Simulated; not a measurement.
{"material": "amorphous Lu₀.₉Ti₀.₁O₁.₅₅ on GaN", "family": "amorphous insulators on GaN and silicon carbide", "design": {"channel": "GaN", "host": "Lu", "guest": "Ti", "share": 0.1, "nitrogen": 0}, "what": "one periodic stack of amorphous Lu₀.₉Ti₀.₁O₁.₅₅ and GaN(0001), with two interfaces", "formula": "Ga120Lu36Ti4H18N120O71", "method": "Quenched from the melt with the learned potential PET-MAD, and partly relaxed in r²SCAN with the channel's inner planes held. The barriers use this stack's line-up, HSE06 edges for the channel, and dielectric-dependent PBE0 edges for the vibrating glass. The channel is two mirrored halves, whose backs are capped with hydrogen and face each other across a gap.", "check_against_measurements": {"summary": "Barriers for holes were compared with 18 photoemission values from three groups, mostly of simple oxides on GaN. A change of insulator within one group's values was 0.63 eV off, against 1.03 eV for predicting no change, but among the metal oxides alone it was hardly better than predicting no change. Barriers for electrons failed the same check (1.6 eV off, no better than no change), and oxynitrides, the interface's own dipole and the other properties are unchecked.", "properties": {"barrier for holes": {"bar": "missed, with an error in a change of 0.63 eV, where 0.5 was allowed and predicting no change gives 1.03", "least_change_taken_as_resolved": "0.65 eV"}}, "failed": {"barrier for electrons": "an error in a change of 1.63 eV, against a bar of 0.50 and 1.60 for predicting no change"}}, "known_limit": "Against 12 measured cases on GaN and SiC, ten of this method's conduction edges were within about 0.8 eV, as often high as low. MgO's was about 3 eV too low, and that of an oxide of Al and Ti 1.5 eV too high. So a change in the barrier for electrons between insulators was no better than predicting none.", "caveats": ["By our own rule, a cell is partly crystallised if its cations' strongest Bragg peak is over half a perfect crystal's. Glassy ones have 0.15 to 0.4 of it, and some lie between.", "The hybrid's gaps of these glasses can miss those of real films by about 2 eV either way. Silica's is 9.9 eV against a measured 8.9 (Afanas'ev and Stesmans, 2000), and MgO's barriers on GaN are 2.3 eV for holes and 0.1 for electrons, against a measured 1.2 and 2.8 (Supardan and colleagues, 2019)."], "quench_ps": 13.8, "partly_crystallised": false, "strongest_bragg_peak_of_the_cations": 0.24, "barriers_ev": {"electrons": 2.0, "holes": 0.51}, "r2scan_gap_at_one_k_point_ev": 1.472, "largest_force_left_ev_angstrom": 0.293, "structure_from_learned_potential": {"lattice_angstrom": [[9.567, 5.524, 0.0], [-9.567, 5.524, 0.0], [0.0, 0.0, 45.151]], "sites_fractional": [["Ga", 0.0009, 0.5013, 0.6132], ["Ga", 0.1658, 0.8363, 0.6213], ["Ga", 0.0016, 0.0018, 0.6221], ["Ga", 0.1698, 0.3363, 0.6196], ["Ga", 0.3351, 0.668, 0.6214], ["Ga", 0.3333, 0.169, 0.621], ["Ga", 0.4981, 0.5022, 0.6233], ["Ga", 0.667, 0.8344, 0.6135], ["Ga", 0.5028, 0.0013, 0.6192], ["Ga", 0.6664, 0.3399, 0.6224], ["Ga", 0.8355, 0.6692, 0.6224], ["Ga", 0.834, 0.1707, 0.6216], ["N", 0.1684, 0.6697, 0.6069], ["N", 0.3342, 0.0013, 0.6071], ["N", 0.1656, 0.1667, 0.6066], ["N", 0.3358, 0.504, 0.6065], ["N", 0.4996, 0.8326, 0.6055], ["N", 0.5003, 0.3376, 0.6076], ["N", 0.668, 0.6668, 0.6073], ["N", 0.8344, 0.0035, 0.6072], ["N", 0.6687, 0.1731, 0.6073], ["N", 0.834, 0.503, 0.6069], ["N", 0.9993, 0.835, 0.6072], ["N", 0.0001, 0.334, 0.6059], ["Ga", 0.1687, 0.6689, 0.5629], ["Ga", 0.3332, 0.0006, 0.5638], ["Ga", 0.1668, 0.1663, 0.5637], ["Ga", 0.3343, 0.5006, 0.5638], ["Ga", 0.4986, 0.833, 0.5623], ["Ga", 0.4997, 0.3338, 0.5643], ["Ga", 0.6664, 0.6645, 0.5633], ["Ga", 0.8355, 0.002, 0.5631], ["Ga", 0.6673, 0.1682, 0.564], ["Ga", 0.8314, 0.5, 0.563], ["Ga", 0.9999, 0.8336, 0.5641], ["Ga", 0.0002, 0.3319, 0.5626], ["N", 0.0, 0.5, 0.5497], ["N", 0.1667, 0.8333, 0.5497], ["N", 0.0, 0.0, 0.5497], ["N", 0.1667, 0.3333, 0.5497], ["N", 0.3333, 0.6667, 0.5497], ["N", 0.3333, 0.1667, 0.5497], ["N", 0.5, 0.5, 0.5497], ["N", 0.6667, 0.8333, 0.5497], ["N", 0.5, 0.0, 0.5497], ["N", 0.6667, 0.3333, 0.5497], ["N", 0.8333, 0.6667, 0.5497], ["N", 0.8333, 0.1667, 0.5497], ["Ga", 0.0, 0.5, 0.5064], ["Ga", 0.1667, 0.8333, 0.5064], ["Ga", 0.0, 0.0, 0.5064], ["Ga", 0.1667, 0.3333, 0.5064], ["Ga", 0.3333, 0.6667, 0.5064], ["Ga", 0.3333, 0.1667, 0.5064], ["Ga", 0.5, 0.5, 0.5064], ["Ga", 0.6667, 0.8333, 0.5064], ["Ga", 0.5, 0.0, 0.5064], ["Ga", 0.6667, 0.3333, 0.5064], ["Ga", 0.8333, 0.6667, 0.5064], ["Ga", 0.8333, 0.1667, 0.5064], ["N", 0.1667, 0.6667, 0.4922], ["N", 0.3333, 1.0, 0.4922], ["N", 0.1667, 0.1667, 0.4922], ["N", 0.3333, 0.5, 0.4922], ["N", 0.5, 0.8333, 0.4922], ["N", 0.5, 0.3333, 0.4922], ["N", 0.6667, 0.6667, 0.4922], ["N", 0.8333, 1.0, 0.4922], ["N", 0.6667, 0.1667, 0.4922], ["N", 0.8333, 0.5, 0.4922], ["N", 0.0, 0.8333, 0.4922], ["N", 1.0, 0.3333, 0.4922], ["Ga", 0.1667, 0.6667, 0.4489], ["Ga", 0.3333, 1.0, 0.4489], ["Ga", 0.1667, 0.1667, 0.4489], ["Ga", 0.3333, 0.5, 0.4489], ["Ga", 0.5, 0.8333, 0.4489], ["Ga", 0.5, 0.3333, 0.4489], ["Ga", 0.6667, 0.6667, 0.4489], ["Ga", 0.8333, 1.0, 0.4489], ["Ga", 0.6667, 0.1667, 0.4489], ["Ga", 0.8333, 0.5, 0.4489], ["Ga", 0.0, 0.8333, 0.4489], ["Ga", 1.0, 0.3333, 0.4489], ["N", 0.0, 0.5, 0.4347], ["N", 0.1667, 0.8333, 0.4347], ["N", 0.0, 0.0, 0.4347], ["N", 0.1667, 0.3333, 0.4347], ["N", 0.3333, 0.6667, 0.4347], ["N", 0.3333, 0.1667, 0.4347], ["N", 0.5, 0.5, 0.4347], ["N", 0.6667, 0.8333, 0.4347], ["N", 0.5, 0.0, 0.4347], ["N", 0.6667, 0.3333, 0.4347], ["N", 0.8333, 0.6667, 0.4347], ["N", 0.8333, 0.1667, 0.4347], ["Ga", 0.0, 0.5, 0.3913], ["Ga", 0.1667, 0.8333, 0.3913], ["Ga", 0.0, 0.0, 0.3913], ["Ga", 0.1667, 0.3333, 0.3913], ["Ga", 0.3333, 0.6667, 0.3913], ["Ga", 0.3333, 0.1667, 0.3913], ["Ga", 0.5, 0.5, 0.3913], ["Ga", 0.6667, 0.8333, 0.3913], ["Ga", 0.5, 0.0, 0.3913], ["Ga", 0.6667, 0.3333, 0.3913], ["Ga", 0.8333, 0.6667, 0.3913], ["Ga", 0.8333, 0.1667, 0.3913], ["N", 0.1667, 0.6667, 0.3772], ["N", 0.3333, 1.0, 0.3772], ["N", 0.1667, 0.1667, 0.3772], ["N", 0.3333, 0.5, 0.3772], ["N", 0.5, 0.8333, 0.3772], ["N", 0.5, 0.3333, 0.3772], ["N", 0.6667, 0.6667, 0.3772], ["N", 0.8333, 1.0, 0.3772], ["N", 0.6667, 0.1667, 0.3772], ["N", 0.8333, 0.5, 0.3772], ["N", 0.0, 0.8333, 0.3772], ["N", 1.0, 0.3333, 0.3772], ["H", 0.3333, 1.0, 0.3546], ["H", 0.1667, 0.1667, 0.3546], ["H", 0.3333, 0.5, 0.3546], ["H", 0.5, 0.8333, 0.3546], ["H", 0.6667, 0.6667, 0.3546], ["H", 0.6667, 0.1667, 0.3546], ["H", 0.8333, 0.5, 0.3546], ["H", 0.0, 0.8333, 0.3546], ["H", 1.0, 0.3333, 0.3546], ["Ga", 0.0025, 0.4984, 0.0107], ["Ga", 0.1574, 0.824, 0.9994], ["Ga", 0.0038, 0.9996, 0.0016], ["Ga", 0.1682, 0.3355, 0.0015], ["Ga", 0.3355, 0.6669, 0.0008], ["Ga", 0.3324, 0.1656, 0.9995], ["Ga", 0.4971, 0.5012, 0.9971], ["Ga", 0.6663, 0.8345, 0.9986], ["Ga", 0.4916, 0.9989, 0.9978], ["Ga", 0.677, 0.3372, 0.9985], ["Ga", 0.8306, 0.6703, 0.0002], ["Ga", 0.8295, 0.162, 0.9987], ["N", 0.1692, 0.6661, 0.0158], ["N", 0.3247, 0.9951, 0.0136], ["N", 0.1691, 0.1691, 0.0148], ["N", 0.3345, 0.5005, 0.0149], ["N", 0.5012, 0.8373, 0.0137], ["N", 0.5045, 0.334, 0.012], ["N", 0.6623, 0.6658, 0.0136], ["N", 0.8344, 0.9996, 0.0138], ["N", 0.6635, 0.1647, 0.0127], ["N", 0.8368, 0.5044, 0.015], ["N", 0.9978, 0.8308, 0.0155], ["N", 0.9959, 0.3278, 0.015], ["Ga", 0.1698, 0.6696, 0.0591], ["Ga", 0.3326, 0.9997, 0.0569], ["Ga", 0.1675, 0.1666, 0.0578], ["Ga", 0.3346, 0.5004, 0.0576], ["Ga", 0.5012, 0.8348, 0.0569], ["Ga", 0.5004, 0.3338, 0.0562], ["Ga", 0.6652, 0.6665, 0.0569], ["Ga", 0.833, 0.9993, 0.0571], ["Ga", 0.6657, 0.166, 0.0566], ["Ga", 0.831, 0.5005, 0.0588], ["Ga", 0.0, 0.833, 0.0579], ["Ga", 0.9993, 0.3296, 0.0589], ["N", 0.0, 0.5, 0.0717], ["N", 0.1667, 0.8333, 0.0717], ["N", 0.0, 0.0, 0.0717], ["N", 0.1667, 0.3333, 0.0717], ["N", 0.3333, 0.6667, 0.0717], ["N", 0.3333, 0.1667, 0.0717], ["N", 0.5, 0.5, 0.0717], ["N", 0.6667, 0.8333, 0.0717], ["N", 0.5, 0.0, 0.0717], ["N", 0.6667, 0.3333, 0.0717], ["N", 0.8333, 0.6667, 0.0717], ["N", 0.8333, 0.1667, 0.0717], ["Ga", 0.0, 0.5, 0.115], ["Ga", 0.1667, 0.8333, 0.115], ["Ga", 0.0, 0.0, 0.115], ["Ga", 0.1667, 0.3333, 0.115], ["Ga", 0.3333, 0.6667, 0.115], ["Ga", 0.3333, 0.1667, 0.115], ["Ga", 0.5, 0.5, 0.115], ["Ga", 0.6667, 0.8333, 0.115], ["Ga", 0.5, 0.0, 0.115], ["Ga", 0.6667, 0.3333, 0.115], ["Ga", 0.8333, 0.6667, 0.115], ["Ga", 0.8333, 0.1667, 0.115], ["N", 0.1667, 0.6667, 0.1292], ["N", 0.3333, 1.0, 0.1292], ["N", 0.1667, 0.1667, 0.1292], ["N", 0.3333, 0.5, 0.1292], ["N", 0.5, 0.8333, 0.1292], ["N", 0.5, 0.3333, 0.1292], ["N", 0.6667, 0.6667, 0.1292], ["N", 0.8333, 1.0, 0.1292], ["N", 0.6667, 0.1667, 0.1292], ["N", 0.8333, 0.5, 0.1292], ["N", 0.0, 0.8333, 0.1292], ["N", 1.0, 0.3333, 0.1292], ["Ga", 0.1667, 0.6667, 0.1726], ["Ga", 0.3333, 1.0, 0.1726], ["Ga", 0.1667, 0.1667, 0.1726], ["Ga", 0.3333, 0.5, 0.1726], ["Ga", 0.5, 0.8333, 0.1726], ["Ga", 0.5, 0.3333, 0.1726], ["Ga", 0.6667, 0.6667, 0.1726], ["Ga", 0.8333, 1.0, 0.1726], ["Ga", 0.6667, 0.1667, 0.1726], ["Ga", 0.8333, 0.5, 0.1726], ["Ga", 0.0, 0.8333, 0.1726], ["Ga", 1.0, 0.3333, 0.1726], ["N", 0.0, 0.5, 0.1867], ["N", 0.1667, 0.8333, 0.1867], ["N", 0.0, 0.0, 0.1867], ["N", 0.1667, 0.3333, 0.1867], ["N", 0.3333, 0.6667, 0.1867], ["N", 0.3333, 0.1667, 0.1867], ["N", 0.5, 0.5, 0.1867], ["N", 0.6667, 0.8333, 0.1867], ["N", 0.5, 0.0, 0.1867], ["N", 0.6667, 0.3333, 0.1867], ["N", 0.8333, 0.6667, 0.1867], ["N", 0.8333, 0.1667, 0.1867], ["Ga", 0.0, 0.5, 0.2301], ["Ga", 0.1667, 0.8333, 0.2301], ["Ga", 0.0, 0.0, 0.2301], ["Ga", 0.1667, 0.3333, 0.2301], ["Ga", 0.3333, 0.6667, 0.2301], ["Ga", 0.3333, 0.1667, 0.2301], ["Ga", 0.5, 0.5, 0.2301], ["Ga", 0.6667, 0.8333, 0.2301], ["Ga", 0.5, 0.0, 0.2301], ["Ga", 0.6667, 0.3333, 0.2301], ["Ga", 0.8333, 0.6667, 0.2301], ["Ga", 0.8333, 0.1667, 0.2301], ["N", 0.1667, 0.6667, 0.2443], ["N", 0.3333, 1.0, 0.2443], ["N", 0.1667, 0.1667, 0.2443], ["N", 0.3333, 0.5, 0.2443], ["N", 0.5, 0.8333, 0.2443], ["N", 0.5, 0.3333, 0.2443], ["N", 0.6667, 0.6667, 0.2443], ["N", 0.8333, 1.0, 0.2443], ["N", 0.6667, 0.1667, 0.2443], ["N", 0.8333, 0.5, 0.2443], ["N", 0.0, 0.8333, 0.2443], ["N", 1.0, 0.3333, 0.2443], ["H", 0.3333, 1.0, 0.2669], ["H", 0.1667, 0.1667, 0.2669], ["H", 0.3333, 0.5, 0.2669], ["H", 0.5, 0.8333, 0.2669], ["H", 0.6667, 0.6667, 0.2669], ["H", 0.6667, 0.1667, 0.2669], ["H", 0.8333, 0.5, 0.2669], ["H", 0.0, 0.8333, 0.2669], ["H", 1.0, 0.3333, 0.2669], ["O", 0.7679, 0.2493, 0.7213], ["O", 0.6509, 0.9785, 0.905], ["Lu", 0.8313, 0.1655, 0.7583], ["Lu", 0.3499, 0.6029, 0.8212], ["Lu", 0.3131, 0.5089, 0.6874], ["O", 0.7257, 0.2607, 0.7828], ["Lu", 0.0729, 0.0731, 0.7506], ["O", 0.0544, 0.711, 0.8564], ["Lu", 0.0581, 0.0406, 0.8726], ["Lu", 0.248, 0.5025, 0.9296], ["Lu", 0.5223, 0.9824, 0.8684], ["Lu", 0.9454, 0.4737, 0.7219], ["O", 0.8348, 0.6721, 0.9597], ["O", 0.4234, 0.5796, 0.7302], ["O", 0.7593, 0.7564, 0.8929], ["O", 0.1398, 0.4945, 0.711], ["O", 0.2159, 0.2525, 0.7158], ["Lu", 0.1426, 0.2618, 0.8132], ["O", 0.4549, 0.094, 0.7066], ["O", 0.0363, 0.8821, 0.771], ["O", 0.8631, 0.2743, 0.8978], ["O", 0.1021, 0.5561, 0.9141], ["O", 0.2436, 0.1957, 0.7782], ["O", 0.9181, 0.0871, 0.7258], ["Lu", 0.4081, 0.2107, 0.8708], ["O", 0.5074, 0.5754, 0.8371], ["O", 0.3381, 0.6829, 0.6616], ["O", 0.4805, 0.4843, 0.9567], ["O", 0.8438, 0.1825, 0.6619], ["O", 0.1662, 0.3464, 0.6592], ["O", 0.4134, 0.0403, 0.835], ["O", 0.5665, 0.1796, 0.8886], ["O", 0.4213, 0.059, 0.771], ["O", 0.0267, 0.9945, 0.9615], ["Lu", 0.7346, 0.3763, 0.8732], ["O", 0.1445, 0.3187, 0.8973], ["O", 0.1743, 0.9991, 0.716], ["Lu", 0.0484, 0.7849, 0.8136], ["O", 0.0205, 0.7025, 0.7235], ["O", 0.6757, 0.3554, 0.663], ["O", 0.83, 0.1642, 0.9583], ["O", 0.7507, 0.7327, 0.7189], ["O", 0.52, 0.4009, 0.8964], ["O", 0.5301, 0.3822, 0.7773], ["Lu", 0.8025, 0.9376, 0.8133], ["O", 0.5224, 0.9853, 0.6587], ["Lu", 0.4903, 0.832, 0.9352], ["Lu", 0.4055, 0.1866, 0.8054], ["O", 0.3337, 0.6649, 0.9609], ["O", 0.3447, 0.8762, 0.9014], ["Lu", 0.0138, 0.178, 0.6855], ["O", 0.1244, 0.7739, 0.9598], ["O", 0.6685, 0.9675, 0.7696], ["O", 0.6717, 0.8432, 0.9576], ["O", 0.1585, 0.4465, 0.8428], ["O", 0.4806, 0.3384, 0.7161], ["O", 0.8927, 0.3742, 0.8468], ["Lu", 0.2407, 0.6007, 0.7547], ["O", 0.7548, 0.4831, 0.7313], ["O", 0.325, 0.1698, 0.6614], ["Lu", 0.2574, 0.9531, 0.9337], ["O", 0.4994, 0.5223, 0.6633], ["Lu", 0.3421, 0.8567, 0.6843], ["Lu", 0.8966, 0.427, 0.8025], ["O", 0.9377, 0.0591, 0.9112], ["Lu", 0.3664, 0.3842, 0.7522], ["Lu", 0.9967, 0.8291, 0.6882], ["Lu", 0.6587, 0.5291, 0.6923], ["Lu", 0.5589, 0.5996, 0.8825], ["Lu", 0.6026, 0.7683, 0.7506], ["O", 0.1608, 0.8316, 0.6619], ["O", 0.157, 0.3386, 0.9614], ["Lu", 0.5289, 0.341, 0.9403], ["O", 0.7569, 0.5797, 0.8536], ["O", 0.9765, 0.1632, 0.8489], ["Lu", 0.5998, 0.2686, 0.7471], ["O", 0.0039, 0.4308, 0.7634], ["O", 0.8693, 0.5989, 0.7965], ["Ti", 0.8983, 0.7086, 0.8783], ["O", 0.3303, 0.7933, 0.7278], ["O", 0.8509, 0.5557, 0.9026], ["O", 0.9608, 0.1167, 0.7878], ["O", 0.3313, 0.1661, 0.9575], ["Lu", 0.6584, 0.1736, 0.6815], ["O", 0.4353, 0.7268, 0.7821], ["O", 0.6471, 0.968, 0.832], ["Lu", 0.1425, 0.1754, 0.9358], ["Lu", 0.23, 0.8876, 0.7504], ["Ti", 0.8111, 0.12, 0.92], ["Lu", 0.9422, 0.5684, 0.9429], ["Lu", 0.4827, 0.9289, 0.8007], ["O", 0.9441, 0.8825, 0.839], ["Lu", 0.8482, 0.843, 0.9354], ["O", 0.718, 0.7364, 0.7845], ["O", 0.1898, 0.7429, 0.7857], ["O", 0.3685, 0.7784, 0.8426], ["Ti", 0.334, 0.1695, 0.7003], ["O", 0.2597, 0.4469, 0.7845], ["O", 0.0239, 0.8557, 0.9035], ["Lu", 0.2163, 0.6922, 0.8778], ["O", 0.9922, 0.999, 0.6627], ["O", 0.5659, 0.3315, 0.8359], ["O", 0.7219, 0.378, 0.9585], ["O", 0.2393, 0.1717, 0.8391], ["Lu", 0.6473, 0.5331, 0.8135], ["O", 0.4506, 0.9808, 0.9578], ["O", 0.2415, 0.1086, 0.9021], ["Lu", 0.8531, 0.6866, 0.7537], ["O", 0.4094, 0.6518, 0.9], ["O", 0.8347, 0.6624, 0.6626], ["Ti", 0.0156, 0.3206, 0.8697]]}, "structure_after_r2scan": {"lattice_angstrom": [[9.567, 5.524, 0.0], [-9.567, 5.524, 0.0], [0.0, 0.0, 45.151]], "sites_fractional": [["Ga", 0.0001, 0.5009, 0.6141], ["Ga", 0.1635, 0.836, 0.6211], ["Ga", 0.0012, 0.0044, 0.6235], ["Ga", 0.1709, 0.3345, 0.6194], ["Ga", 0.3327, 0.6686, 0.6219], ["Ga", 0.3318, 0.168, 0.6212], ["Ga", 0.4949, 0.5023, 0.6238], ["Ga", 0.6663, 0.8343, 0.6146], ["Ga", 0.5007, 0.9998, 0.6196], ["Ga", 0.6645, 0.3404, 0.6222], ["Ga", 0.8338, 0.6693, 0.6226], ["Ga", 0.8322, 0.1703, 0.6215], ["N", 0.1665, 0.6697, 0.6067], ["N", 0.3331, 0.0003, 0.6069], ["N", 0.1653, 0.1649, 0.6062], ["N", 0.3344, 0.5056, 0.6064], ["N", 0.4987, 0.8319, 0.6058], ["N", 0.4981, 0.3381, 0.6076], ["N", 0.6659, 0.6663, 0.6074], ["N", 0.8331, 0.0034, 0.6073], ["N", 0.6662, 0.1725, 0.6073], ["N", 0.8334, 0.5031, 0.6069], ["N", 0.9974, 0.8362, 0.6074], ["N", 0.0006, 0.3341, 0.6063], ["Ga", 0.1684, 0.6688, 0.5633], ["Ga", 0.3331, 0.0006, 0.564], ["Ga", 0.1665, 0.1657, 0.5638], ["Ga", 0.3343, 0.501, 0.564], ["Ga", 0.4986, 0.8329, 0.5628], ["Ga", 0.4992, 0.3339, 0.5646], ["Ga", 0.6661, 0.6646, 0.5638], ["Ga", 0.8354, 0.0018, 0.5636], ["Ga", 0.6667, 0.168, 0.5642], ["Ga", 0.8316, 0.5002, 0.5634], ["Ga", 0.9995, 0.8342, 0.5645], ["Ga", 0.0004, 0.3321, 0.563], ["N", 0.0, 0.5, 0.5497], ["N", 0.1667, 0.8333, 0.5497], ["N", 0.0, 0.0, 0.5497], ["N", 0.1667, 0.3333, 0.5497], ["N", 0.3333, 0.6667, 0.5497], ["N", 0.3333, 0.1667, 0.5497], ["N", 0.5, 0.5, 0.5497], ["N", 0.6667, 0.8333, 0.5497], ["N", 0.5, 0.0, 0.5497], ["N", 0.6667, 0.3333, 0.5497], ["N", 0.8333, 0.6667, 0.5497], ["N", 0.8333, 0.1667, 0.5497], ["Ga", 0.0, 0.5, 0.5064], ["Ga", 0.1667, 0.8333, 0.5064], ["Ga", 0.0, 0.0, 0.5064], ["Ga", 0.1667, 0.3333, 0.5064], ["Ga", 0.3333, 0.6667, 0.5064], ["Ga", 0.3333, 0.1667, 0.5064], ["Ga", 0.5, 0.5, 0.5064], ["Ga", 0.6667, 0.8333, 0.5064], ["Ga", 0.5, 0.0, 0.5064], ["Ga", 0.6667, 0.3333, 0.5064], ["Ga", 0.8333, 0.6667, 0.5064], ["Ga", 0.8333, 0.1667, 0.5064], ["N", 0.1667, 0.6667, 0.4922], ["N", 0.3333, 1.0, 0.4922], ["N", 0.1667, 0.1667, 0.4922], ["N", 0.3333, 0.5, 0.4922], ["N", 0.5, 0.8333, 0.4922], ["N", 0.5, 0.3333, 0.4922], ["N", 0.6667, 0.6667, 0.4922], ["N", 0.8333, 1.0, 0.4922], ["N", 0.6667, 0.1667, 0.4922], ["N", 0.8333, 0.5, 0.4922], ["N", 0.0, 0.8333, 0.4922], ["N", 1.0, 0.3333, 0.4922], ["Ga", 0.1667, 0.6667, 0.4489], ["Ga", 0.3333, 1.0, 0.4489], ["Ga", 0.1667, 0.1667, 0.4489], ["Ga", 0.3333, 0.5, 0.4489], ["Ga", 0.5, 0.8333, 0.4489], ["Ga", 0.5, 0.3333, 0.4489], ["Ga", 0.6667, 0.6667, 0.4489], ["Ga", 0.8333, 1.0, 0.4489], ["Ga", 0.6667, 0.1667, 0.4489], ["Ga", 0.8333, 0.5, 0.4489], ["Ga", 0.0, 0.8333, 0.4489], ["Ga", 1.0, 0.3333, 0.4489], ["N", 0.0, 0.5, 0.4347], ["N", 0.1667, 0.8333, 0.4347], ["N", 0.0, 0.0, 0.4347], ["N", 0.1667, 0.3333, 0.4347], ["N", 0.3333, 0.6667, 0.4347], ["N", 0.3333, 0.1667, 0.4347], ["N", 0.5, 0.5, 0.4347], ["N", 0.6667, 0.8333, 0.4347], ["N", 0.5, 0.0, 0.4347], ["N", 0.6667, 0.3333, 0.4347], ["N", 0.8333, 0.6667, 0.4347], ["N", 0.8333, 0.1667, 0.4347], ["Ga", 0.0, 0.5, 0.3913], ["Ga", 0.1667, 0.8333, 0.3913], ["Ga", 0.0, 0.0, 0.3913], ["Ga", 0.1667, 0.3333, 0.3913], ["Ga", 0.3333, 0.6667, 0.3913], ["Ga", 0.3333, 0.1667, 0.3913], ["Ga", 0.5, 0.5, 0.3913], ["Ga", 0.6667, 0.8333, 0.3913], ["Ga", 0.5, 0.0, 0.3913], ["Ga", 0.6667, 0.3333, 0.3913], ["Ga", 0.8333, 0.6667, 0.3913], ["Ga", 0.8333, 0.1667, 0.3913], ["N", 0.1667, 0.6667, 0.3772], ["N", 0.3333, 1.0, 0.3772], ["N", 0.1667, 0.1667, 0.3772], ["N", 0.3333, 0.5, 0.3772], ["N", 0.5, 0.8333, 0.3772], ["N", 0.5, 0.3333, 0.3772], ["N", 0.6667, 0.6667, 0.3772], ["N", 0.8333, 1.0, 0.3772], ["N", 0.6667, 0.1667, 0.3772], ["N", 0.8333, 0.5, 0.3772], ["N", 0.0, 0.8333, 0.3772], ["N", 1.0, 0.3333, 0.3772], ["H", 0.3333, 1.0, 0.3546], ["H", 0.1667, 0.1667, 0.3546], ["H", 0.3333, 0.5, 0.3546], ["H", 0.5, 0.8333, 0.3546], ["H", 0.6667, 0.6667, 0.3546], ["H", 0.6667, 0.1667, 0.3546], ["H", 0.8333, 0.5, 0.3546], ["H", 0.0, 0.8333, 0.3546], ["H", 1.0, 0.3333, 0.3546], ["Ga", 0.0015, 0.4972, 0.0101], ["Ga", 0.1633, 0.8269, 0.0016], ["Ga", 0.0047, 0.9984, 0.002], ["Ga", 0.17, 0.3349, 0.001], ["Ga", 0.3356, 0.6652, 0.0005], ["Ga", 0.3339, 0.1644, 0.9992], ["Ga", 0.4984, 0.4983, 0.9972], ["Ga", 0.6678, 0.8316, 0.9994], ["Ga", 0.4951, 0.9982, 0.9981], ["Ga", 0.6746, 0.3335, 0.9993], ["Ga", 0.8329, 0.6663, 0.0008], ["Ga", 0.8306, 0.1605, 0.9985], ["N", 0.1697, 0.6636, 0.0162], ["N", 0.3298, 0.9972, 0.0143], ["N", 0.1708, 0.1684, 0.0147], ["N", 0.3356, 0.4995, 0.0149], ["N", 0.5023, 0.835, 0.0138], ["N", 0.5033, 0.3318, 0.0129], ["N", 0.6642, 0.6631, 0.0138], ["N", 0.8356, 0.9984, 0.0141], ["N", 0.666, 0.1626, 0.0133], ["N", 0.8358, 0.5009, 0.0156], ["N", 0.9996, 0.8299, 0.0159], ["N", 0.9974, 0.3273, 0.0146], ["Ga", 0.1696, 0.6686, 0.059], ["Ga", 0.3335, 0.0006, 0.0571], ["Ga", 0.1681, 0.1668, 0.0574], ["Ga", 0.3348, 0.5003, 0.0573], ["Ga", 0.501, 0.8345, 0.0568], ["Ga", 0.5001, 0.3334, 0.0563], ["Ga", 0.6652, 0.666, 0.0568], ["Ga", 0.833, 0.9993, 0.0571], ["Ga", 0.6659, 0.1656, 0.0565], ["Ga", 0.8311, 0.5003, 0.0588], ["Ga", 0.9997, 0.8329, 0.058], ["Ga", 0.9994, 0.3295, 0.0584], ["N", 0.0, 0.5, 0.0717], ["N", 0.1667, 0.8333, 0.0717], ["N", 0.0, 0.0, 0.0717], ["N", 0.1667, 0.3333, 0.0717], ["N", 0.3333, 0.6667, 0.0717], ["N", 0.3333, 0.1667, 0.0717], ["N", 0.5, 0.5, 0.0717], ["N", 0.6667, 0.8333, 0.0717], ["N", 0.5, 0.0, 0.0717], ["N", 0.6667, 0.3333, 0.0717], ["N", 0.8333, 0.6667, 0.0717], ["N", 0.8333, 0.1667, 0.0717], ["Ga", 0.0, 0.5, 0.115], ["Ga", 0.1667, 0.8333, 0.115], ["Ga", 0.0, 0.0, 0.115], ["Ga", 0.1667, 0.3333, 0.115], ["Ga", 0.3333, 0.6667, 0.115], ["Ga", 0.3333, 0.1667, 0.115], ["Ga", 0.5, 0.5, 0.115], ["Ga", 0.6667, 0.8333, 0.115], ["Ga", 0.5, 0.0, 0.115], ["Ga", 0.6667, 0.3333, 0.115], ["Ga", 0.8333, 0.6667, 0.115], ["Ga", 0.8333, 0.1667, 0.115], ["N", 0.1667, 0.6667, 0.1292], ["N", 0.3333, 1.0, 0.1292], ["N", 0.1667, 0.1667, 0.1292], ["N", 0.3333, 0.5, 0.1292], ["N", 0.5, 0.8333, 0.1292], ["N", 0.5, 0.3333, 0.1292], ["N", 0.6667, 0.6667, 0.1292], ["N", 0.8333, 1.0, 0.1292], ["N", 0.6667, 0.1667, 0.1292], ["N", 0.8333, 0.5, 0.1292], ["N", 0.0, 0.8333, 0.1292], ["N", 1.0, 0.3333, 0.1292], ["Ga", 0.1667, 0.6667, 0.1726], ["Ga", 0.3333, 1.0, 0.1726], ["Ga", 0.1667, 0.1667, 0.1726], ["Ga", 0.3333, 0.5, 0.1726], ["Ga", 0.5, 0.8333, 0.1726], ["Ga", 0.5, 0.3333, 0.1726], ["Ga", 0.6667, 0.6667, 0.1726], ["Ga", 0.8333, 1.0, 0.1726], ["Ga", 0.6667, 0.1667, 0.1726], ["Ga", 0.8333, 0.5, 0.1726], ["Ga", 0.0, 0.8333, 0.1726], ["Ga", 1.0, 0.3333, 0.1726], ["N", 0.0, 0.5, 0.1867], ["N", 0.1667, 0.8333, 0.1867], ["N", 0.0, 0.0, 0.1867], ["N", 0.1667, 0.3333, 0.1867], ["N", 0.3333, 0.6667, 0.1867], ["N", 0.3333, 0.1667, 0.1867], ["N", 0.5, 0.5, 0.1867], ["N", 0.6667, 0.8333, 0.1867], ["N", 0.5, 0.0, 0.1867], ["N", 0.6667, 0.3333, 0.1867], ["N", 0.8333, 0.6667, 0.1867], ["N", 0.8333, 0.1667, 0.1867], ["Ga", 0.0, 0.5, 0.2301], ["Ga", 0.1667, 0.8333, 0.2301], ["Ga", 0.0, 0.0, 0.2301], ["Ga", 0.1667, 0.3333, 0.2301], ["Ga", 0.3333, 0.6667, 0.2301], ["Ga", 0.3333, 0.1667, 0.2301], ["Ga", 0.5, 0.5, 0.2301], ["Ga", 0.6667, 0.8333, 0.2301], ["Ga", 0.5, 0.0, 0.2301], ["Ga", 0.6667, 0.3333, 0.2301], ["Ga", 0.8333, 0.6667, 0.2301], ["Ga", 0.8333, 0.1667, 0.2301], ["N", 0.1667, 0.6667, 0.2443], ["N", 0.3333, 1.0, 0.2443], ["N", 0.1667, 0.1667, 0.2443], ["N", 0.3333, 0.5, 0.2443], ["N", 0.5, 0.8333, 0.2443], ["N", 0.5, 0.3333, 0.2443], ["N", 0.6667, 0.6667, 0.2443], ["N", 0.8333, 1.0, 0.2443], ["N", 0.6667, 0.1667, 0.2443], ["N", 0.8333, 0.5, 0.2443], ["N", 0.0, 0.8333, 0.2443], ["N", 1.0, 0.3333, 0.2443], ["H", 0.3333, 1.0, 0.2669], ["H", 0.1667, 0.1667, 0.2669], ["H", 0.3333, 0.5, 0.2669], ["H", 0.5, 0.8333, 0.2669], ["H", 0.6667, 0.6667, 0.2669], ["H", 0.6667, 0.1667, 0.2669], ["H", 0.8333, 0.5, 0.2669], ["H", 0.0, 0.8333, 0.2669], ["H", 1.0, 0.3333, 0.2669], ["O", 0.7596, 0.244, 0.7206], ["O", 0.6613, 0.9818, 0.9052], ["Lu", 0.8245, 0.1575, 0.7566], ["Lu", 0.3624, 0.6113, 0.8229], ["Lu", 0.302, 0.5089, 0.6871], ["O", 0.7118, 0.2439, 0.7822], ["Lu", 0.0666, 0.0672, 0.7497], ["O", 0.0624, 0.7292, 0.8564], ["Lu", 0.0546, 0.0516, 0.8693], ["Lu", 0.2699, 0.5021, 0.9288], ["Lu", 0.5289, 0.9854, 0.8693], ["Lu", 0.9368, 0.4692, 0.7205], ["O", 0.8446, 0.6704, 0.9607], ["O", 0.3955, 0.5701, 0.7314], ["O", 0.7863, 0.7635, 0.893], ["O", 0.0897, 0.4289, 0.7028], ["O", 0.209, 0.2422, 0.7169], ["Lu", 0.1371, 0.2586, 0.8118], ["O", 0.4517, 0.0907, 0.7079], ["O", 0.0231, 0.8733, 0.7697], ["O", 0.8699, 0.2775, 0.8969], ["O", 0.1165, 0.5502, 0.9114], ["O", 0.2349, 0.1913, 0.7783], ["O", 0.9108, 0.0773, 0.7249], ["Lu", 0.4048, 0.2079, 0.8714], ["O", 0.5281, 0.5967, 0.838], ["O", 0.3251, 0.6825, 0.662], ["O", 0.4788, 0.4757, 0.9571], ["O", 0.8384, 0.1869, 0.6614], ["O", 0.184, 0.3346, 0.6585], ["O", 0.4228, 0.049, 0.8362], ["O", 0.564, 0.1812, 0.8909], ["O", 0.4087, 0.0494, 0.7716], ["O", 0.0279, 0.9936, 0.9621], ["Lu", 0.7383, 0.3676, 0.8715], ["O", 0.1514, 0.3148, 0.8988], ["O", 0.1728, 0.9913, 0.7158], ["Lu", 0.0262, 0.7753, 0.8131], ["O", 0.0052, 0.6968, 0.7218], ["O", 0.671, 0.3567, 0.6627], ["O", 0.8353, 0.1542, 0.9581], ["O", 0.7221, 0.7145, 0.7191], ["O", 0.5047, 0.3995, 0.8961], ["O", 0.523, 0.3754, 0.7774], ["Lu", 0.7924, 0.9298, 0.8098], ["O", 0.5176, 0.9812, 0.6591], ["Lu", 0.5004, 0.8327, 0.9353], ["Lu", 0.4002, 0.184, 0.8059], ["O", 0.3372, 0.6628, 0.9607], ["O", 0.3567, 0.8706, 0.902], ["Lu", 0.0127, 0.2024, 0.6874], ["O", 0.1491, 0.7842, 0.9625], ["O", 0.6656, 0.96, 0.7694], ["O", 0.6761, 0.8342, 0.9586], ["O", 0.1833, 0.4922, 0.8505], ["O", 0.4724, 0.3353, 0.7159], ["O", 0.906, 0.3866, 0.845], ["Lu", 0.231, 0.5982, 0.7589], ["O", 0.7439, 0.4729, 0.7306], ["O", 0.3298, 0.1593, 0.6612], ["Lu", 0.2681, 0.9506, 0.9329], ["O", 0.4922, 0.5251, 0.6636], ["Lu", 0.3337, 0.862, 0.6851], ["Lu", 0.8832, 0.4162, 0.8005], ["O", 0.9426, 0.0505, 0.9109], ["Lu", 0.359, 0.3784, 0.7523], ["Lu", 0.9932, 0.8329, 0.6872], ["Lu", 0.6508, 0.5236, 0.6917], ["Lu", 0.5779, 0.6065, 0.8827], ["Lu", 0.5875, 0.7591, 0.7499], ["O", 0.1533, 0.8292, 0.6614], ["O", 0.1646, 0.3368, 0.961], ["Lu", 0.5321, 0.3354, 0.9389], ["O", 0.7703, 0.5798, 0.8525], ["O", 0.9983, 0.1936, 0.8499], ["Lu", 0.5885, 0.2577, 0.7464], ["O", 0.9992, 0.4265, 0.762], ["O", 0.8542, 0.5879, 0.7947], ["Ti", 0.9028, 0.6928, 0.8807], ["O", 0.3004, 0.7699, 0.7267], ["O", 0.8391, 0.5322, 0.9029], ["O", 0.9553, 0.1171, 0.7868], ["O", 0.3336, 0.1612, 0.9571], ["Lu", 0.652, 0.1735, 0.6808], ["O", 0.4258, 0.7321, 0.7826], ["O", 0.6565, 0.9766, 0.8321], ["Lu", 0.147, 0.1705, 0.9353], ["Lu", 0.218, 0.8782, 0.7513], ["Ti", 0.8228, 0.1226, 0.9192], ["Lu", 0.9828, 0.6097, 0.9388], ["Lu", 0.4894, 0.9391, 0.8016], ["O", 0.9459, 0.9004, 0.835], ["Lu", 0.8538, 0.8409, 0.937], ["O", 0.7032, 0.7262, 0.7834], ["O", 0.1674, 0.7285, 0.7859], ["O", 0.3814, 0.7908, 0.8424], ["Ti", 0.327, 0.1658, 0.7002], ["O", 0.2598, 0.4491, 0.7876], ["O", 0.0325, 0.7961, 0.9123], ["Lu", 0.2189, 0.6944, 0.8753], ["O", 0.9918, 0.0077, 0.6636], ["O", 0.5644, 0.3314, 0.8365], ["O", 0.7105, 0.3625, 0.96], ["O", 0.2415, 0.1783, 0.8389], ["Lu", 0.6441, 0.5276, 0.8135], ["O", 0.4594, 0.9803, 0.9584], ["O", 0.2259, 0.0848, 0.9003], ["Lu", 0.8385, 0.6772, 0.7522], ["O", 0.4374, 0.6588, 0.9022], ["O", 0.8284, 0.6637, 0.6626], ["Ti", 0.0367, 0.3475, 0.8727]]}, "definitions": "The barrier for holes is the channel's valence edge less the insulator's, and that for electrons is the insulator's conduction edge less the channel's. By our own rule, the glass's valence edge passes over one filled level for every 20 anions, which in oxides usually puts it 0.2 to 0.7 eV under the highest, and with nitrogen can put it further. Its conduction edge passes over up to as many empty levels that are spread over fewer than ten atoms.", "run_times": ["r²SCAN and HSE06 on the channel's crystal (4 atoms): 11 s on 16 vCPUs (Intel Xeon).", "melt, quench and vibrations of the glass with PET-MAD, 6 runs (102 atoms): 1,221 to 1,552 s each on 4 vCPUs (AMD EPYC, Intel Xeon).", "r²SCAN relaxation of the glass in the DFT code, 6 runs (102 atoms): 172 to 1,055 s each on 16 vCPUs (AMD EPYC, Intel Xeon).", "levels of the glass in the DFT code, once with HSE06 and twice with dielectric-dependent PBE0, 6 runs (102 atoms): 502 to 1,461 s each on 16 vCPUs (AMD EPYC, Intel Xeon).", "melt and quench of the insulator on the channel with PET-MAD, 10 runs (279 atoms): 645 to 2,019 s each on 16 vCPUs (AMD EPYC, Intel Xeon).", "r²SCAN relaxation of the stack in the DFT code, 10 runs (369 atoms): 510 to 1,086 s each on 16 vCPUs (AMD EPYC, Intel Xeon)."]}